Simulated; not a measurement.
{"formula": "Tl2CeAg2Se4", "space_group": "C2/m", "property": "orbital make-up of the electronic states", "method": {"name": "r²SCAN+rVV10, with Löwdin's projections of the states", "program": "our DFT code", "known_error": "In our tests on 61 crystals, our DFT code and VASP agreed within 0.05 eV on a centre and 1 point on a share nine times in ten, but another choice of orbitals often changes a share by 10 to 60% of itself, and typically moves a centre by 0.1 eV, or by 0.3 for an early metal's d and 0.7 for a metal's p."}, "notes": ["Our DFT code projects the states on free atoms' orbitals, made orthogonal by Löwdin's method, and our own script averages over energy, so counts and shares are approximate.", "A shell's centre is the mean energy of the middle 80% of its filled states, over all its element's atoms, and its marks are the means around their 10% and 90% points. Its count includes its share of the bonds, so a formally empty shell has one too.", "Energies are from the valence-band top, and states are counted down to −12 eV, or −17 for Tl 6s, Tl 6p, Ce 5d and Se 4p. A shell may have gaps between its marks, so its centre is a mean and needn't be a level. Weight in a distant band can pull a mark far out, and the centre too.", "The shares of the highest filled and the lowest empty state are means over any states that are degenerate with them. Those within 0.3 eV can differ, since a flatter band nearby can outweigh that state.", "The rest of the states lies in shells that aren't named, such as most elements' outer s, or in no orbital, as between the atoms. Most metals' empty p shells aren't projected on, so their neighbours' counts and shares take in part of that weight.", "The d shell of Ce is wide enough to take in part of the neighbours' states, so its weight in the filled states can be too high.", "These states are calculated without spin–orbit coupling, which would split Ce 4f, Se 4p and Tl 6p.", "The remaining notes are on the crystal's structure and ground state.", "r²SCAN leaves the 4f electron of trivalent Ce at the Fermi level, which can make an insulator a metal. A partly filled 4f shell has several states in r²SCAN, and a calculation can end in one that is up to 0.1 eV per atom above the lowest.", "r²SCAN+rVV10 puts Cu's and Ag's filled d levels too high, so such a compound's gap is typically 0.6 to 1.1 eV too narrow, and can close.", "With spin–orbit coupling a gap in r²SCAN+rVV10 is usually too narrow, so it needn't be nearer the real one than the gap without."], "caution": "The crystal's structure or ground state is in some doubt; see the notes after the results.", "structure": {"cell": {"a": 15.262, "b": 4.242, "c": 7.846, "beta": 111.05}, "sites": [["Tl", "4i", 0.1356, 0, 0.5741], ["Ag", "4i", 0.3177, 0, 0.0135], ["Ce", "2a", 0, 0, 0], ["Se", "4i", 0.1989, 0, 0.2084], ["Se", "4i", 0.4918, 0, 0.2428]], "relaxed_in": "r²SCAN+rVV10", "starting_structure": "a calculated one from the Alexandria database"}, "values": {"filled_shells": {"Tl 6s": {"electrons_per_atom": 1.9, "centre_eV": -4.53, "lower_mark_eV": -5.9, "upper_mark_eV": -1.1}, "Tl 6p": {"electrons_per_atom": 1.0, "centre_eV": null, "lower_mark_eV": null, "upper_mark_eV": -1.0}, "Ag 4d": {"electrons_per_atom": 9.8, "centre_eV": -3.82, "lower_mark_eV": -4.7, "upper_mark_eV": -1.9}, "Ce 5d": {"electrons_per_atom": 2.2, "centre_eV": null, "lower_mark_eV": null, "upper_mark_eV": -1.1}, "Ce 4f": {"electrons_per_atom": 1.1, "centre_eV": -0.9, "lower_mark_eV": -2.0, "upper_mark_eV": -0.3}, "Se 4p": {"electrons_per_atom": 4.5, "centre_eV": -2.19, "lower_mark_eV": -4.7, "upper_mark_eV": -0.6}}, "shares_within_0.3_eV_of_the_valence_band_top_percent": {"Se 4p": 62, "Ag 4d": 17, "Ce 4f": 11, "Tl 6s": 3, "Ce 5d": 3, "Tl 6p": 2, "the rest": 2}, "shares_within_0.3_eV_of_the_conduction_band_bottom_percent": {"Ce 4f": 96, "Se 4p": 2, "Tl 6p": 1, "Ce 5d": 1}, "shares_of_the_highest_filled_state_percent": {"Se 4p": 66, "Ag 4d": 19, "Ce 4f": 14, "Tl 6p": 1, "the rest": 1}, "shares_of_the_lowest_empty_state_percent": {"Ce 4f": 97, "Tl 6p": 2, "Se 4p": 1}}, "ground_state": {"method": "r²SCAN+rVV10", "program": "our DFT code", "energy_above_hull_meV_per_atom": 0, "magnetic_order": "none"}, "notes_on_the_results": {"notes": ["Part of Tl 6p lies far down, among the s bands, which pull its lower mark down to −12.4 eV, and can pull its centre too, which comes out at −4.02 eV, so neither is given as a value.", "Part of Ce 5d lies far down, among the s bands, which pull its lower mark down to −11.3 eV, and can pull its centre too, which comes out at −3.36 eV, so neither is given as a value.", "The remaining notes are on the crystal's structure and ground state.", "Its Ce comes out tetravalent, with no moment, which is doubtful in a compound without N, O, F or Cl: in our tests Ce was trivalent in all 30 such compounds that had a gap and a measured structure, though most of their formulas ask for that. So the real crystal, if it exists, may have moments on Ce, and then a narrower gap or none, whatever the method's usual error."]}, "run_times": {"this_property": ["Our DFT code, r²SCAN+rVV10 single point with density of states (9 atoms, 196 k-points, 1,568-point k-mesh for the density of states): 95 s on 16 vCPUs (Intel Xeon)."]}}